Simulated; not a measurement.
{"formula": "Ba6RhPt2Au", "space_group": "R3", "property": "plasma frequency and Fermi velocity", "method": {"name": "r²SCAN", "program": "The DFT code and BoltzTraP2 26.3.1", "known_error": "In our tests on 28 metals, its plasma frequencies missed the measured ones by 13% in the median and were mostly too high, most of all in the magnets Fe and FeSn, at 1.7 and 2.6 times the measured."}, "notes": ["BoltzTraP2 interpolated the bands from 294 irreducible k-points. The sums over the Fermi surface are at 300 K, without spin–orbit coupling. The plasma frequency is Drude's, unscreened. All electrons are taken to have one mean free path λ, which isn't calculated. Correlations that make electrons heavier are left out.", "These are the figures of the magnetic order that is given, and can change much with that order."], "caution": "The crystal's structure or ground state is in some doubt; see the notes after the results.", "values": {"plasma_frequency_eV": 2.09, "rms_fermi_velocity_1e5_m_per_s": 3.47, "resistivity_times_mean_free_path_1e-16_ohm_m2": 41.9, "lowest_plasma_frequency_eV": 1.88, "highest_plasma_frequency_eV": 2.46, "resistivity_times_mean_free_path_along_best_axis_1e-16_ohm_m2": 31.9, "resistivity_times_mean_free_path_along_worst_axis_1e-16_ohm_m2": 49.8, "spin_polarisation_of_current_percent": -18}, "structure": {"cell": {"a": 7.83, "c": 22.25}, "sites": [["Ba", "9b", 0.0008, 0.3376, 0], ["Ba", "9b", 0.034, 0.6828, 0.494], ["Rh", "3a", 0, 0, 0.742], ["Pt", "3a", 0, 0, 0.4151], ["Pt", "3a", 0, 0, 0.9207], ["Au", "3a", 0, 0, 0.2395]], "relaxed_in": "r²SCAN", "starting_structure": "a calculated one from the Alexandria database"}, "ground_state": {"method": "r²SCAN", "program": "dft", "energy_above_hull_meV_per_atom": 53, "magnetic_order": "ferromagnetic", "kind_of_order_is_decided_in_this_method": false}, "notes_on_the_results": {"notes": ["The plasma frequency is 1.88 eV in the ab plane and 2.46 along c, with a root mean square of 2.09.", "The resistivity times λ is 49.8 × 10⁻¹⁶ Ω m² in the ab plane and 31.9 along c, with a harmonic mean of 41.9.", "The mean plasma frequency is 1.34 eV for the majority spin and 1.60 eV for the minority spin, which add in squares. In these sums the two spins have 0.20 and 0.35 states per eV and atom, with root-mean-square velocities of 3.71 and 3.32 × 10⁵ m/s. With one relaxation time, the current's spin polarisation is 18%, in favour of the minority spin.", "The remaining notes are on the crystal's structure and ground state.", "The magnetic order is undecided, since no order with opposed spins was tried. DFT often gives a metal weak moments that the real one lacks, so this one's may not be real."]}, "run_times": {"this_property": ["r²SCAN single point with band energies, 5 runs (10 atoms, 245 k-points, spin-polarised): from 48 s (bands at 40 k-points) to 4.0 min (bands at 320 k-points) on 16 vCPUs, summing to 10 min.", "BoltzTraP2, band interpolation and Boltzmann transport, 3 runs (10 atoms, 8 bands): from 3 s (40 irreducible k-points) to 4 s (294 irreducible k-points) on 4 vCPUs (AMD EPYC), summing to 10 s.", "Together these used 2.8 vCPU-hours."]}}